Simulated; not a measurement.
{"formula": "ThI2Cl2", "space_group": "C2/m", "property": "orbital make-up of the electronic states", "method": {"name": "r²SCAN+rVV10, with Löwdin's projections of the states", "program": "our DFT code", "known_error": "In our tests on 61 crystals, our DFT code and VASP agreed within 0.05 eV on a centre and 1 point on a share nine times in ten, but another choice of orbitals often changes a share by 10 to 60% of itself, and typically moves a centre by 0.1 eV, or by 0.3 for an early metal's d and 0.7 for a metal's p."}, "notes": ["Our DFT code projects the states on free atoms' orbitals, made orthogonal by Löwdin's method, and our own script averages over energy, so counts and shares are approximate.", "A shell's centre is the mean energy of the middle 80% of its filled states, over all its element's atoms, and its marks are the means around their 10% and 90% points. Its count includes its share of the bonds, so a formally empty shell has one too.", "Energies are from the valence-band top, and states are counted down to −12 eV, or −17 for Th 6d, I 5p and Cl 3p. A shell may have gaps between its marks, so its centre is a mean and needn't be a level. Weight in a distant band can pull a mark far out, and the centre too.", "The shares of the highest filled and the lowest empty state are means over any states that are degenerate with them. Those within 0.3 eV can differ, since a flatter band nearby can outweigh that state.", "In reality the 5f states of Th are much changed by spin–orbit coupling and by correlation, which are left out, so their figures are only a rough guide.", "The rest of the states lies in shells that aren't named, such as most elements' outer s, or in no orbital, as between the atoms. Most metals' empty p shells aren't projected on, so their neighbours' counts and shares take in part of that weight.", "The d shell of Th is wide enough to take in part of the neighbours' states, so its weight in the filled states can be too high.", "The f shell of Th is empty in the free atom, so its count is mixed in from other states, and its weight in the filled states depends much on the projection.", "r²SCAN puts the empty f levels of Th too low, so their share of the lowest empty states can be too high.", "These states are calculated without spin–orbit coupling, which would split I 5p, Th 5f and Th 6d.", "The remaining notes are on the crystal's structure and ground state.", "The gap of a halide in r²SCAN+rVV10 is typically 25 to 35% too narrow, by our tests.", "With spin–orbit coupling a gap in r²SCAN+rVV10 is usually too narrow, so it needn't be nearer the real one than the gap without."], "values": {"filled_shells": {"Th 6d": {"electrons_per_atom": 2.1, "centre_eV": null, "lower_mark_eV": null, "upper_mark_eV": -0.6}, "Th 5f": {"electrons_per_atom": 0.6, "centre_eV": -1.63, "lower_mark_eV": -3.5, "upper_mark_eV": -0.3}, "I 5p": {"electrons_per_atom": 5.2, "centre_eV": -0.92, "lower_mark_eV": -2.4, "upper_mark_eV": -0.2}, "Cl 3p": {"electrons_per_atom": 5.3, "centre_eV": -2.94, "lower_mark_eV": -4.2, "upper_mark_eV": -1.8}}, "shares_within_0.3_eV_of_the_valence_band_top_percent": {"I 5p": 88, "Th 6d": 4, "Th 5f": 3, "Cl 3p": 3, "the rest": 1}, "shares_within_0.3_eV_of_the_conduction_band_bottom_percent": {"Th 5f": 75, "Th 6d": 18, "I 5p": 2, "Cl 3p": 1, "the rest": 4}, "shares_of_the_highest_filled_state_percent": {"I 5p": 92, "Th 5f": 3, "Cl 3p": 3, "Th 6d": 2, "the rest": 1}, "shares_of_the_lowest_empty_state_percent": {"Th 5f": 55, "Th 6d": 35, "I 5p": 5, "the rest": 5}}, "structure": {"cell": {"a": 11.375, "b": 8.561, "c": 7.774, "beta": 92.63}, "sites": [["Th", "4i", 0.2036, 0, 0.4343], ["I", "4i", 0.0536, 0, 0.7625], ["I", "4i", 0.3381, 0, 0.1186], ["Cl", "8j", 0.1395, 0.3114, 0.3752]], "relaxed_in": "r²SCAN+rVV10", "starting_structure": "a calculated one, made by putting other elements into a structure from the Materials Project or the Crystallography Open Database and relaxing it with the learned potential PET-OMat"}, "ground_state": {"method": "r²SCAN+rVV10", "program": "our DFT code", "energy_above_hull_meV_per_atom": 29, "magnetic_order": "none"}, "notes_on_the_results": {"notes": ["Part of Th 6d lies far down, among the s bands, which pull its lower mark down to −12.9 eV, and can pull its centre too, which comes out at −3.66 eV, so neither is given as a value."]}, "run_times": {"this_property": ["Our DFT code, r²SCAN+rVV10 single point with density of states (10 atoms, 4×4×4 k-mesh, 448-point k-mesh for the density of states): 19 s on 16 vCPUs (AMD EPYC)."]}}